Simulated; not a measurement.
{"formula": "Ca4GeP4", "space_group": "P4_2/nmc", "property": "spin–orbit splittings at the band edges", "method": {"name": "r²SCAN with spin–orbit coupling", "program": "dft", "known_error": "In our tests on 11 semiconductors with no atom heavier than tellurium, r²SCAN's split-off energies were typically 5% under the measured ones (in Carrier and Wei, arXiv:cond-mat/0403409), while its gaps are usually too narrow, and its spin splittings have had only one test against measurement (Sakano et al., arXiv:1205.3005)."}, "notes": ["The bands, and so the gap, were made self-consistent with spin–orbit coupling, with no atom moved.", "The crystal has an inversion, which with time reversal keeps every level twofold, so no band's spins are split."], "caution": "The crystal's structure or ground state is in some doubt; see the notes after the results.", "values": {"r²SCAN_gap_without_the_coupling_eV": 0.42, "r²SCAN_gap_with_the_coupling_eV": 0.41, "valence_top_at": "Γ", "conduction_bottom_at": "Γ", "valence_spin_splitting_meV": 0, "valence_spin_splitting_coefficient_α_eV_Å": 0, "conduction_spin_splitting_meV": 0, "conduction_spin_splitting_coefficient_α_eV_Å": 0}, "structure": {"origin_choice": 2, "cell": {"a": 8.295, "c": 6.191}, "sites": [["Ca", "8g", 0.25, 0.0184, 0.5696], ["Ge", "2a", 0.75, 0.25, 0.75], ["P", "8g", 0.25, 0.517, 0.0369]], "relaxed_in": "r²SCAN", "starting_structure": "a calculated one from the Alexandria database"}, "ground_state": {"method": "r²SCAN", "program": "dft", "energy_above_hull_meV_per_atom": 26, "magnetic_order": "none"}, "notes_on_the_results": {"notes": ["Without the coupling, neither edge is a threefold level that lies clear of the other bands, so no split-off energy is given.", "The remaining notes are on the crystal's structure and ground state.", "The crystal lies 26 meV per atom above another structure of this formula, one built by analogy with a form of Ca₄SiP₄, in space group P-43n.", "In r²SCAN, a gap as narrow as this crystal's is often half the real one, or less."]}, "run_times": {"this_property": ["r²SCAN+SOC single point with band energies (18 atoms, 54 k-points, with a search for the band edges over many further k-points): 21 s on 16 vCPUs (AMD EPYC)."]}}